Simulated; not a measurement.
{"formula": "Ge3N4", "space_group": "Fd-3m", "property": "an insulator's gap by GW with its levels iterated, and r²SCAN's screening held", "method": {"name": "evGW₀, starting from the crystal as relaxed in r²SCAN", "program": "VASP 6.6.1; our DFT code", "as_run": ["evGW₀, by VASP on top of our DFT code's G₀W₀, on the structure that r²SCAN relaxed in our DFT code, without spin–orbit coupling or phonons. The levels in G are iterated, while the orbitals and the screening stay r²SCAN's."], "by_quantity": ["band gap, least direct gap: evGW₀"], "in_general": "The quasiparticle levels are put back into the Green's function until they reproduce themselves, while the orbitals and the screening stay r²SCAN's. That suits s and p semiconductors, and fails where r²SCAN's bands are poor. Spin–orbit coupling and phonons are left out. On nine simple solids it missed measured gaps, with phonons' effect removed, by 0.1 eV on average and 0.4 at worst. Our DFT code calculates the first step and VASP the further cycles. Our own scripts extrapolate the first step in plane waves and k-points, add the cycles' change, and interpolate onto denser bands."}, "notes": ["evGW₀, by VASP on top of our DFT code's G₀W₀, on the structure that r²SCAN relaxed in our DFT code, without spin–orbit coupling or phonons. The levels in G are iterated, while the orbitals and the screening stay r²SCAN's."], "structure": {"origin_choice": 2, "cell": {"a": 8.215}, "sites": [["Ge", "8a", 0.125, 0.125, 0.125], ["Ge", "16d", 0.5, 0.5, 0.5], ["N", "32e", 0.2581, 0.2581, 0.2581]], "relaxed_in": "r²SCAN", "starting_structure": "a calculated one from the Materials Project"}, "values": {"band_gap_by_evGW₀_in_eV": 3.7, "least_direct_gap_by_evGW₀_in_eV": 3.77}, "notes_on_the_results": {"notes": ["Band gap by evGW₀: 3.70 eV, indirect, from a point near k = (0.5, 0.5, 0) to Γ. The least direct gap is 3.77 eV, at Γ. Here k is in the reciprocal axes of the conventional cell.", "Between the two edge states r²SCAN gives a gap of 2.69 eV, one step of GW from it gives 3.60 and evGW₀ gives 3.70.", "One step keeps only the share Z of the correction, 0.79 at the top and 0.83 at the bottom, and iterating the levels restores part of the rest.", "Convergence: the first step is our DFT code's, extrapolated in its k-mesh and basis, with a remainder that is fitted to higher cutoffs in small cells. What the cycles add to it is VASP's, on 16 k-points with the screening cut off at 100 eV. The numerical error is about ±0.09 eV, its largest part from the first step's extrapolations."], "on_the_method": {"caveats": ["The numerical error is about ±0.09 eV, its largest part from the first step's extrapolations."], "uncertainty_of_the_calculation": {"band gap": "0.09 eV"}}}, "run_times": {"this_calculation": ["Our DFT code, G₀W₀@r²SCAN quasiparticle energies with their ground state, 6 runs (14 atoms): from 31 s (4 k-points, 377 bands, 100 eV screening cutoff) to 5.9 min (4×4×4 k-mesh, 377 bands, 100 eV screening cutoff) on 4 vCPUs (AMD EPYC), summing to 16 min.", "Our DFT code, r²SCAN single point with band energies (14 atoms, 4×4×4 k-mesh, bands at 4 k-points): 5 s on 4 vCPUs (AMD EPYC)."]}}